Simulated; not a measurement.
{"formula": "Ba6AsP3", "space_group": "R3", "property": "electronic permittivity and Born charges", "method": {"name": "HSE06 perturbation theory, with the ions held, on the structure from r²SCAN+rVV10", "program": "dft", "known_error": "In our tests of HSE06 on 19 crystals without moments, the electronic permittivity was typically 2% from the measured one, and at worst 35% too low."}, "notes": ["The indices and the reflectance, at normal incidence, hold well below the gap and above the vibrations, and the polarisability is by Clausius and Mossotti's relation. A single permittivity is a mean over directions, and the single index and the reflectance follow from the mean electronic permittivity. The principal indices are listed lowest first, and the birefringence is their spread.", "Tensors have x along a and y in the plane of a and b, and a Born tensor is that of the atom at its site's listed position, with a row for each direction of the field. An element's sites are numbered in the structure's order.", "The structure's stability wasn't tested in HSE06."], "caution": "Some of these results are doubtful; see the notes after them.", "values": {"electronic_permittivity": 6.25, "refractive_index": 2.5, "principal_refractive_indices": [2.455, 2.455, 2.59], "birefringence": 0.135, "reflectance_below_the_gap": 0.184, "electronic_polarisability_Å3_per_formula_unit": 62.9, "electronic_permittivity_tensor": [[6.03, 0, 0], [0, 6.03, 0], [0, 0, 6.71]], "born_charges_e": [{"site": "Ba1", "mean": 2.17, "tensor": [[2.02, -0.2, 0.47], [-0.18, 2.18, 0.28], [0.41, 0.25, 2.3]]}, {"site": "Ba2", "mean": 2.15, "tensor": [[2.0, -0.18, 0.47], [-0.18, 2.22, 0.29], [0.39, 0.25, 2.22]]}, {"site": "As", "mean": -3.13, "tensor": [[-3.07, -0.26, 0], [0.26, -3.07, 0], [0, 0, -3.25]]}, {"site": "P1", "mean": -3.28, "tensor": [[-3.2, -0.29, 0], [0.29, -3.2, 0], [0, 0, -3.45]]}, {"site": "P2", "mean": -3.25, "tensor": [[-3.17, 0.29, 0], [-0.29, -3.17, 0], [0, 0, -3.4]]}, {"site": "P3", "mean": -3.28, "tensor": [[-3.19, 0.3, 0], [-0.3, -3.19, 0], [0, 0, -3.45]]}]}, "structure": {"cell": {"a": 8.194, "c": 21.343}, "sites": [["Ba", "9b", 0.0035, 0.7058, 0], ["Ba", "9b", 0.0102, 0.2955, 0.5011], ["As", "3a", 0, 0, 0.1093], ["P", "3a", 0, 0, 0.396], ["P", "3a", 0, 0, 0.6068], ["P", "3a", 0, 0, 0.8975]], "relaxed_in": "r²SCAN+rVV10", "starting_structure": "a calculated one from the Alexandria database"}, "ground_state": {"method": "r²SCAN+rVV10", "program": "dft", "energy_above_hull_meV_per_atom": 70, "magnetic_order": "none"}, "notes_on_the_results": {"notes": ["Those differ slightly, which adds to the error of any difference between the runs, and can by itself fail a check.", "The field's k-mesh was a little too coarse. So HSE06's response is corrected by two thirds of the change that r²SCAN shows from that mesh to a converged one, since HSE06's electronic permittivity changed by about that share in our tests. Uncorrected, the mean electronic permittivity is 6.13.", "Where the gap without exact exchange is narrow or closed, as it is here, HSE06's electronic permittivity can be far off.", "The remaining notes are on the crystal's structure and ground state.", "At its size, the gap in r²SCAN+rVV10 is typically 20 to 40% too narrow, by our tests, and can be under half the real one."]}, "run_times": {"this_property": ["HSE06 single point (10 atoms, 25 k-points): 22 s on 16 vCPUs (Intel Xeon).", "HSE06 DFPT permittivity and Born charges with their ground state (10 atoms, 25 k-points): 12 min on 32 vCPUs (Intel Xeon).", "r²SCAN DFPT permittivity and Born charges with their ground state (10 atoms, 25 k-points): 81 s on 16 vCPUs (Intel Xeon).", "r²SCAN DFPT permittivity and Born charges with their ground state (10 atoms, 4×4×4 k-mesh, further k-points of its own for the field's response): 38 s on 16 vCPUs (AMD EPYC).", "Together these used 6.9 vCPU-hours."]}}